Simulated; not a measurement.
{"formula": "Li3AuS2", "space_group": "Ibam", "property": "band gap under pressure", "method": {"name": "r²SCAN, from cells of slightly less and more volume with the shape and atoms relaxed, at 0 K", "program": "dft", "known_error": "In our tests of r²SCAN on nine mostly stiff crystals without moments, the gap's dE/d ln V was on average 1.0 eV from the measured one and its dE/dP 7 meV per GPa, though a soft crystal's error per GPa can be many times that."}, "notes": ["The slopes leave out spin–orbit coupling, which can change them.", "The remaining notes are on the crystal's structure and ground state.", "The gap in r²SCAN is typically 20 to 30% too narrow, by our tests.", "With spin–orbit coupling a gap in r²SCAN is usually too narrow, so it needn't be nearer the real one than the gap without."], "caution": "The crystal's structure or ground state is in some doubt; see the notes after the results.", "structure": {"cell": {"a": 5.786, "b": 11.268, "c": 6.295}, "sites": [["Li", "4a", 0, 0, 0.25], ["Li", "8g", 0, 0.2723, 0.25], ["Au", "4d", 0.5, 0, 0], ["S", "8j", 0.2069, 0.1411, 0]], "relaxed_in": "r²SCAN", "starting_structure": "a measured one from the Crystallography Open Database"}, "values": {"gap_slope_with_pressure_meV_per_GPa": -77.0, "gap_slope_with_log_volume_eV": 3.24, "least_direct_gap_slope_with_log_volume_eV": 3.36, "hydrostatic_bulk_modulus_GPa": 42.1}, "ground_state": {"method": "r²SCAN", "program": "dft", "energy_above_hull_meV_per_atom": 0, "band_gap_eV": 2.39, "band_gap_with_spin_orbit_eV": 2.17, "magnetic_order": "none"}, "notes_on_the_results": {"notes": ["With 2% less and more volume (steps of 0.02 in ln V), and the shape and atoms relaxed, the pressure changes by +0.88 and −0.81 GPa, which is a bulk modulus of 42.1 GPa. Each 1% of volume changes a by 0.33%, b by 0.32% and c by 0.35%.", "The r²SCAN gap changes by −68 meV when squeezed and by +61 meV when stretched, so dE/d ln V is 3.24 eV and dE/dP is −77.0 meV per GPa.", "The least direct gap changes by −68 meV when squeezed and by +66 meV when stretched, so its dE/d ln V is 3.36 eV and its dE/dP is −79.7 meV per GPa.", "The remaining notes are on the crystal's structure and ground state.", "Learned potentials relaxed some other structures of this formula and put them higher, and DFT didn't calculate them, so one may still be lower."]}, "run_times": {"this_property": ["r²SCAN relaxation in a fixed cell, 6 runs (12 atoms, 200 k-points): from 6 s (1 step) to 10 s (3 steps) on 16 vCPUs (AMD EPYC), summing to 48 s.", "r²SCAN single point with band energies, 3 runs (12 atoms, 48 k-points, bands at 35 k-points): 13 to 14 s each on 4 vCPUs (AMD EPYC), summing to 40 s.", "Together these used 15 vCPU-minutes."]}}